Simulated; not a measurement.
{"formula": "BaAg2Sn2", "space_group": "P4/nmm", "property": "optical response and colour of a metal", "method": {"name": "r²SCAN", "program": "dft", "known_error": "In our tests on 21 metals, its reflectance near 633 nm missed the measured one by 4 percentage points in the median, but by 19 to 28 in copper, TiN and AuAl₂, and in an earlier test by 38 in VN."}, "notes": ["The spectrum is that of independent particles, without local fields or spin–orbit coupling. The free electrons' damping isn't calculated, but taken as 0.1 eV. The transitions between bands are smeared by 0.1 eV, and their lifetimes, which would smooth peaks and dips, are left out.", "A reflectance is a flat surface's at normal incidence, and the colour is that of its mirror reflection in daylight. They and ε are means over polarisations. The film is free-standing and has that mean ε, and the sunlight is AM1.5G. The sphere is far smaller than the wavelength, and a value for a range is a mean over photon energy. The dip is the lowest clear local minimum from 390 to 750 nm, and its place is only rough.", "r²SCAN puts the filled d bands of Ag too high, so any transitions from them begin too low, in a true metal by some tenths of an eV.", "The lowest plasmon is taken as the first energy at which ε₁ rises through zero with an ε₂ under 2, or under 5 if that zero is sharp. The strongest peak of energy loss can lie far higher. Over 8 eV ε₁ often grazes zero, so the plasmon can be many eV wide, and another zero could have counted. Its energy hasn't been tested against measurement."], "structure": {"origin_choice": 2, "cell": {"a": 4.823, "c": 11.547}, "sites": [["Ba", "2c", 0.25, 0.25, 0.2446], ["Ag", "2a", 0.75, 0.25, 0], ["Ag", "2c", 0.25, 0.25, 0.6339], ["Sn", "2b", 0.75, 0.25, 0.5], ["Sn", "2c", 0.25, 0.25, 0.8745]], "relaxed_in": "r²SCAN", "starting_structure": "a calculated one from the Open Quantum Materials Database"}, "values": {"unscreened_plasma_energy_of_free_electrons_eV": 4.97, "least_unscreened_plasma_energy_over_polarisations_eV": 3.82, "polarisation_of_plasmon_and_onset": "across c", "lowest_plasmon_eV": 10.72, "interband_onset_eV": null, "reflectance_percent": {"450 nm": 43, "550 nm": 39, "633 nm": 54, "650 nm": 57}, "permittivity_at_633_nm": {"ε1": -4.8, "ε2": 7.9}, "dip_in_reflectance": {"wavelength_nm": 520, "reflectance_percent": 35}, "interband_ε2": {"0.5 eV": 43, "0.75 eV": 26, "1 eV": 29, "1.25 eV": 17, "1.5 eV": 12, "2 eV": 7.4, "3 eV": 10, "5 eV": 6.0}, "plasmonic_quality_−ε1/ε2_at_633_nm": 0.61, "colour_CIELAB": {"L*": 71, "a*": 13, "b*": -1, "C*": 13}, "sunlight_absorbed_by_an_opaque_piece_percent": 39, "daylight_through_a_10_nm_film_percent": 48, "width_of_hyperbolic_range_eV": 0.0, "absorption_of_a_small_sphere_in_water_um2_per_um3": {"400 to 700 nm": 25, "700 to 1350 nm": 7.0}, "mean_interband_ε2_from_800_to_2500_nm": 24}, "ground_state": {"method": "r²SCAN", "program": "dft", "energy_above_hull_meV_per_atom": 26, "magnetic_order": "none"}, "notes_on_the_results": {"notes": ["The free electrons' plasma energy is 4.97 eV (5.5 across c and 3.8 along c). The plasmon is given for light polarised across c, where the crystal conducts best. That polarisation's ε₁ first rises through zero at 2.33 eV, but with an ε₂ of 7.1 that is too damped to count as a plasmon. The lowest zero that is sharp, or has little loss, is the plasmon at 10.72 eV.", "Up to 8 eV, the mean ε₂ of the transitions between bands has a local peak of 11 at 2.7 eV. For light polarised across c, the ε₂ of the transitions between bands is already over 1 at 0.3 eV, the lowest energy that is looked at, so no onset is given. A clear window, in which it stays under 1 just above the plasmon, is looked for only where the plasmon lies under 5 eV.", "At 633 nm, by axis, ε is −6.1 + 8.6i across c and −2.2 + 6.5i along c. Depending on the polarisation, it reflects 59% across c and 44% along c, a contrast of 15 points.", "Between 0.5 and 5 eV, a small sphere of it in water absorbs with its most prominent peak at 2.20 eV, where its cross-section for each volume is 29 μm² per μm³ and ε is −2.8 + 6.8i for the polarisation that absorbs most. By 5 eV that cross-section has risen further, to 83. The sphere's plasmon needs ε₁ near −3.5 and a small ε₂.", "From 2.61 eV to 3.98 eV, ε₁ is negative for one polarisation and positive for another, and that is the widest of several such stretches. But to count as hyperbolic it has to be larger in size than ε₂ in both, and no such range is 0.05 eV wide. Within that stretch it comes nearest at 3.80 eV, where ε is −3.1 + 7.2i across c and 1.4 + 8.6i along c.", "The remaining notes are on the crystal's structure and ground state.", "The crystal lies 26 meV per atom above another structure of this formula, a measured one (COD 7209364) in space group I4/mmm."]}, "run_times": {"this_property": ["r²SCAN single point with independent-particle optics (10 atoms, 256 k-points, 128-point k-mesh for the optics, 162 bands, k·p interpolation between the k-points): 2.4 min on 4 vCPUs (Intel Xeon)."]}}